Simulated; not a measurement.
{"formula": "Sc3Ag2Zn", "space_group": "P-3m1", "property": "Bader charges", "method": {"name": "r²SCAN, with Bader's analysis of the density", "program": "our DFT code", "known_error": "In our tests on over 100 crystals, our DFT code's and VASP's mean charges of an element differed by 0.01 e in the median, and by about 0.3 e at most, in perchlorates, where our DFT code's match a calculation with all the electrons."}, "notes": ["Sites are numbered by element in the order of the structure's list, and are given only where an element's atoms differ by 0.05 e or more.", "A Bader charge is not an oxidation state: in a salt it's usually smaller, and in an alloy it also counts how the atoms share the space.", "Our own script averages the atoms' charges, and gives any maximum of the density on a bond between two like atoms of a non-metal or metalloid to those atoms.", "Electrons between the atoms, as in an electride, count as an atom's unless the density has a maximum there."], "caution": "The crystal's structure or ground state is in some doubt; see the notes after the results.", "values": {"mean_charges_e": {"Sc": 1.52, "Ag": -1.61, "Zn": -1.34}, "charges_of_unlike_sites_e": {"Ag1": -1.69, "Ag2": -1.53, "Ag3": -1.61}, "mean_basin_volumes_Å3": {"Sc": 12.2, "Ag": 27.9, "Zn": 24.6}}, "structure": {"cell": {"a": 4.794, "c": 11.751}, "sites": [["Sc", "2c", 0, 0, 0.2472], ["Sc", "2d", "1/3", "2/3", 0.0825], ["Sc", "2d", "1/3", "2/3", 0.5857], ["Ag", "1a", 0, 0, 0], ["Ag", "1b", 0, 0, 0.5], ["Ag", "2d", "1/3", "2/3", 0.3293], ["Zn", "2d", "1/3", "2/3", 0.8327]], "relaxed_in": "r²SCAN", "starting_structure": "a calculated one from the Alexandria database"}, "ground_state": {"method": "r²SCAN", "program": "our DFT code", "energy_above_hull_meV_per_atom": 7, "magnetic_order": "none"}, "notes_on_the_results": {"notes": ["The remaining notes are on the crystal's structure and ground state.", "Another structure of this formula, one from Alexandria in space group P4/mmm, lies 7 meV per atom below the crystal."]}, "run_times": {"this_property": ["Our DFT code, r²SCAN single point with Bader charges (12 atoms, 540 k-points): 16 s on 16 vCPUs (Intel Xeon)."]}}